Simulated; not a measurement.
{"series": "O in place of N, in a stack of amorphous ZrO₂ between TiN(001) electrodes, by its depth", "what_changes": "its depth", "about": "These values are gathered from the members' own records, and the series may have further members that aren't given here. A pair of members is compared in the methods that have both. The methods disagree on it if two put it in opposite orders, each by more than any stated margin, and it's otherwise too close to tell if one is within that margin. Signs are counted likewise. A percentage is null where the mean size is within the margin. Agreement between methods doesn't show that they're right.", "quantities": [{"quantity": "the formation energy at the electrode's Fermi level, with atoms from their elements, in eV", "methods_and_checks": ["Plane-wave PAW DFT, with waves that fade out about a cutoff of 510 eV and end at 561, a shifted 2×2×1 k-mesh and 0.2 eV of Gaussian smearing, extrapolated to none. The meta-GGA r²SCAN relaxed all the atoms, and so did the screened hybrid HSE06 for a defect that was put over 3.5 Å into the oxide. The other values, with the meta-GGA LAK's and the GGA PBEsol's, are single points on r²SCAN's structures. Each functional's last run had a search for lower electronic states, and a free spin unless a note says otherwise. A hybrid gives the oxide the widest gap of these, and is the least suited to the metal. Against 10 measured barriers for electrons, in stacks with stoichiometric interfaces, HSE06 was 1.34 eV off on average (42% of their size), mostly too low. That failed our check, as it did no better between like cases than predicting no change. Against 8 measured barriers for electrons, in stacks with oxidised interfaces, HSE06 was 0.80 eV off on average (25% of their size), mostly too low. That failed our check, as it did no better between like cases than predicting no change. A defect's shift of the barrier had the measured sign in 9 of 9 cases in HSE06, as a median over sites, though 7 of those medians were under 0.1 eV. No formation energy or size of a shift was checked. The members also differ in their sites' own bonding. The cell is neutral, so any charge on the defect comes from the electrodes, whose Fermi level sets it. Every value is for this cell's 8.6 × 10¹³ defects per cm², with no correction to a lone defect. Inside the oxide that density favours smaller charges, lowers a positive defect's levels and raises a negative one's. No value has vibrations or temperature. "], "members": [{"member": "4.2 Å inside the electrode from interface 1, where N63 had six Ti", "note": "In HSE06, LAK, r²SCAN and PBEsol the oxide's inner atoms hold a little charge at the Fermi level, in the tails of the electrode's states or in states of their own. In HSE06 the spins of far atoms differ from the clean stack's, which adds noise to that energy.", "HSE06": -1.66, "LAK": -1.8, "r²SCAN": -1.78, "PBEsol": -1.66}, {"member": "in the electrode's outer plane at interface 1, where N120 had five Ti", "note": "In HSE06, LAK, r²SCAN and PBEsol the oxide's inner atoms hold a little charge at the Fermi level, in the tails of the electrode's states or in states of their own. In HSE06 the spins of far atoms differ from the clean stack's, which adds noise to that energy.", "HSE06": -2.15, "LAK": -2.25, "r²SCAN": -2.21, "PBEsol": -2.11}], "agreement": {"margin": 0.05, "all methods": {"on_each_member's_sign": {"agree": 2, "disagree": 0}, "on_each_pair's_order": {"agree": 1, "disagree": 0}}, "LAK against HSE06": {"on_each_member's_sign": {"agree": 2, "disagree": 0}, "on_each_pair's_order": {"agree": 1, "disagree": 0}, "mean_difference": -0.12, "mean_absolute_difference_as_percent_of_the_mean_size": 6.3, "mean_absolute_difference_in_changes_between_members_as_percent_of_their_mean_size": 8.2}, "r²SCAN against HSE06": {"on_each_member's_sign": {"agree": 2, "disagree": 0}, "on_each_pair's_order": {"agree": 1, "disagree": 0}, "mean_difference": -0.09, "mean_absolute_difference_as_percent_of_the_mean_size": 4.7, "mean_absolute_difference_in_changes_between_members_as_percent_of_their_mean_size": 12.2}, "PBEsol against HSE06": {"on_each_member's_sign": {"agree": 2, "disagree": 0}, "on_each_pair's_order": {"agree": 1, "disagree": 0}, "mean_difference": 0.02, "mean_absolute_difference_as_percent_of_the_mean_size": 1.0, "mean_absolute_difference_in_changes_between_members_as_percent_of_their_mean_size": 8.2}}}, {"quantity": "the shift of the electron barrier at the nearer interface, in eV", "methods_and_checks": ["Plane-wave PAW DFT, with waves that fade out about a cutoff of 510 eV and end at 561, a shifted 2×2×1 k-mesh and 0.2 eV of Gaussian smearing, extrapolated to none. The meta-GGA r²SCAN relaxed all the atoms, and so did the screened hybrid HSE06 for a defect that was put over 3.5 Å into the oxide. The other values, with the meta-GGA LAK's and the GGA PBEsol's, are single points on r²SCAN's structures. Each functional's last run had a search for lower electronic states, and a free spin unless a note says otherwise. A hybrid gives the oxide the widest gap of these, and is the least suited to the metal. Against 10 measured barriers for electrons, in stacks with stoichiometric interfaces, HSE06 was 1.34 eV off on average (42% of their size), mostly too low. That failed our check, as it did no better between like cases than predicting no change. Against 8 measured barriers for electrons, in stacks with oxidised interfaces, HSE06 was 0.80 eV off on average (25% of their size), mostly too low. That failed our check, as it did no better between like cases than predicting no change. A defect's shift of the barrier had the measured sign in 9 of 9 cases in HSE06, as a median over sites, though 7 of those medians were under 0.1 eV. No formation energy or size of a shift was checked. The members also differ in their sites' own bonding. The cell is neutral, so any charge on the defect comes from the electrodes, whose Fermi level sets it. Every value is for this cell's 8.6 × 10¹³ defects per cm², with no correction to a lone defect. Inside the oxide that density favours smaller charges, lowers a positive defect's levels and raises a negative one's. No value has vibrations or temperature. "], "members": [{"member": "4.2 Å inside the electrode from interface 1, where N63 had six Ti", "note": "In HSE06, LAK, r²SCAN and PBEsol the oxide's inner atoms hold a little charge at the Fermi level, in the tails of the electrode's states or in states of their own. In HSE06 the spins of far atoms differ from the clean stack's, which adds noise to that energy.", "HSE06": -0.04, "LAK": -0.02, "r²SCAN": -0.02, "PBEsol": -0.01}, {"member": "in the electrode's outer plane at interface 1, where N120 had five Ti", "note": "In HSE06, LAK, r²SCAN and PBEsol the oxide's inner atoms hold a little charge at the Fermi level, in the tails of the electrode's states or in states of their own. In HSE06 the spins of far atoms differ from the clean stack's, which adds noise to that energy.", "HSE06": -0.07, "LAK": -0.04, "r²SCAN": -0.04, "PBEsol": -0.04}], "agreement": {"margin": 0.02, "all methods": {"on_each_member's_sign": {"agree": 1, "disagree": 0, "too_close_to_tell": 1}, "on_each_pair's_order": {"agree": 0, "disagree": 0, "too_close_to_tell": 1}}, "LAK against HSE06": {"on_each_member's_sign": {"agree": 1, "disagree": 0, "too_close_to_tell": 1}, "on_each_pair's_order": {"agree": 0, "disagree": 0, "too_close_to_tell": 1}, "mean_difference": 0.025, "mean_absolute_difference_as_percent_of_the_mean_size": 45.5, "mean_absolute_difference_in_changes_between_members_as_percent_of_their_mean_size": 33.3}, "r²SCAN against HSE06": {"on_each_member's_sign": {"agree": 1, "disagree": 0, "too_close_to_tell": 1}, "on_each_pair's_order": {"agree": 0, "disagree": 0, "too_close_to_tell": 1}, "mean_difference": 0.025, "mean_absolute_difference_as_percent_of_the_mean_size": 45.5, "mean_absolute_difference_in_changes_between_members_as_percent_of_their_mean_size": 33.3}, "PBEsol against HSE06": {"on_each_member's_sign": {"agree": 1, "disagree": 0, "too_close_to_tell": 1}, "on_each_pair's_order": {"agree": 1, "disagree": 0}, "mean_difference": 0.03, "mean_absolute_difference_as_percent_of_the_mean_size": 54.5, "mean_absolute_difference_in_changes_between_members_as_percent_of_their_mean_size": 0.0}}}]}